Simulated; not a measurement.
{"formula": "Rb2LiCrCl6", "space_group": "P-3m1", "property": "electric field gradients and quadrupole couplings", "method": {"name": "r²SCAN+U+rVV10 (U = 1 eV on Cr)", "program": "dft", "known_error": "In our tests on 74 crystals, none a known magnet or with a U, 83 quadrupole couplings lay typically 10% from the measured ones, but small ones can be far off, and in four salts with nearly degenerate d orbitals Fe's Mössbauer splittings were mostly 1.6 to 3 times too large."}, "notes": ["The gradients are for atoms at rest. Vzz is the tensor's principal value of largest size. A coupling is the size of eQVzz/h, for the isotope's tabulated quadrupole moment Q (Stone, IAEA, INDC(NDS)-0833, 2021).", "The gradients are those of the magnetic state, whose order, uneven filling of the orbitals or slight distortion can give a site a gradient or an asymmetry that the structure's symmetry forbids. Where it makes a site's atoms differ, the largest is given. An NQR line leaves out the hyperfine field of that order, which would split it.", "The remaining notes are on the crystal's structure and ground state.", "In our tests on five chlorides and bromides, the gap in r²SCAN with a U was up to 1.5 eV too narrow.", "r²SCAN+U+rVV10 can choose the wrong magnetic order, or give one to a crystal that really has none."], "structure": {"cell": {"a": 6.897, "c": 5.929}, "sites": [["Rb", "2d", "1/3", "2/3", 0.2567], ["Li", "1a", 0, 0, 0], ["Cr", "1b", 0, 0, 0.5], ["Cl", "6i", 0.1602, 0.8398, 0.7326]], "relaxed_in": "r²SCAN+U+rVV10 (U = 1 eV on Cr)", "starting_structure": "a calculated one, made by putting other elements into a structure from the Materials Project or the Crystallography Open Database and relaxing it with the learned potential PET-OMat"}, "values": {"sites": {"Rb": {"Vzz_1e21_V_per_m2": 2.03, "asymmetry": 0.0, "isotope": "87Rb", "quadrupole_coupling_size_MHz": 6.55, "highest_NQR_line_MHz": 3.27}, "Li": {"Vzz_1e21_V_per_m2": 0.044, "asymmetry": 0.0, "isotope": "7Li", "quadrupole_coupling_size_MHz": 0.042, "highest_NQR_line_MHz": 0.021}, "Cr": {"Vzz_1e21_V_per_m2": -0.067, "asymmetry": 0.02, "isotope": "53Cr", "quadrupole_coupling_size_MHz": 0.243, "highest_NQR_line_MHz": 0.122}, "Cl": {"Vzz_1e21_V_per_m2": 11.0, "asymmetry": 0.2, "Vzz_axis": "towards a neighbouring Cr", "isotope": "35Cl", "quadrupole_coupling_size_MHz": 21.7, "highest_NQR_line_MHz": 10.9}}}, "ground_state": {"method": "r²SCAN+U+rVV10", "program": "dft", "energy_above_hull_meV_per_atom": 0, "magnetic_order": "antiferromagnetic"}, "notes_on_the_results": {"notes": ["By Löwdin's projections, Cl's p orbital along the axis of Vzz holds 1.74 electrons, and the two across it 1.93 each on average. These counts move charge from anions to cations, so they compare only between sites with like neighbours, and to about 0.03 electron. In our tests an imbalance of under 0.2 electron followed the gradient poorly."]}, "run_times": {"this_property": ["r²SCAN+U+rVV10 single point with electric field gradients (20 atoms, 144 k-points, spin-polarised): 85 s on 16 vCPUs (Intel Xeon).", "r²SCAN+U+rVV10 single point (20 atoms, 144 k-points, spin-polarised): 1.9 min on 16 vCPUs (Intel Xeon).", "Together these used 53 vCPU-minutes."]}}